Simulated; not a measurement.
{"formula": "ZnBeSe2", "space_group": "I-42d", "property": "Raman spectrum", "method": {"name": "harmonic modes at Γ, from force constants, Born charges and Raman tensors by perturbation theory in r²SCAN, with Placzek's formula for a powder's areas at 532 nm and 300 K, off resonance", "program": "The DFT code, with our own scripts for the modes, their symmetries and their areas", "known_error": "In our tests on 40 insulators, half of 110 measured Raman lines were met within 1.4%, and nine in ten within 7%; the line of largest area was the one that is measured strongest in 8 of 10 crystals (whose spectra we took from memory), and no efficiency was set against a measured one."}, "notes": ["Strongest means of largest area. Widths aren't calculated, and a narrow line may stand taller.", "Only a few kinds of bond are examined in naming a mode's motion, so it may also stretch others.", "The remaining notes are on the crystal's structure and ground state.", "The gap in r²SCAN is typically 20 to 30% too narrow, by our tests."], "caution": "Some of these results are doubtful; see the notes after them.", "structure": {"cell": {"a": 5.434, "c": 10.711}, "sites": [["Zn", "4a", 0, 0, 0], ["Be", "4b", 0, 0, 0.5], ["Se", "8d", 0.2815, 0.25, 0.125]], "relaxed_in": "r²SCAN", "starting_structure": "a calculated one, made by putting other elements into a structure from the Materials Project or the Crystallography Open Database and relaxing it with the learned potential PET-OMat"}, "values": {"lines_allowed_by_symmetry": 13, "strongest_line_cm-1": 189, "strongest_line_percent_of_area": 38, "strongest_line_efficiency_1e-9_per_cm_per_sr": 210, "total_efficiency_1e-9_per_cm_per_sr": 560, "lines": [{"frequency_cm-1": 90, "symmetry": "E", "area_percent_of_strongest": 8, "kinetic_energy_and_motion": "Zn 54%, Se 45%"}, {"frequency_cm-1": 115, "symmetry": "B1", "area_percent_of_strongest": "<1", "kinetic_energy_and_motion": "Zn 64%, Se 33%"}, {"frequency_cm-1": 122, "symmetry": "B2", "area_percent_of_strongest": 80, "kinetic_energy_and_motion": "Se 52%, Zn 42%"}, {"frequency_cm-1": 145, "symmetry": "E", "area_percent_of_strongest": 12, "kinetic_energy_and_motion": "Se 76%, Zn 19%"}, {"frequency_cm-1": 189, "symmetry": "A1", "area_percent_of_strongest": 100, "kinetic_energy_and_motion": "Se 100%"}, {"frequency_cm-1": 211, "symmetry": "E", "area_percent_of_strongest": 3, "kinetic_energy_and_motion": "Zn 55%, Se 44%"}, {"frequency_cm-1": 218, "symmetry": "E", "area_percent_of_strongest": 6, "kinetic_energy_and_motion": "Se 57%, Zn 43%"}, {"frequency_cm-1": 222, "symmetry": "B2", "area_percent_of_strongest": 12, "kinetic_energy_and_motion": "Se 70%, Zn 29%"}, {"frequency_cm-1": 228, "symmetry": "B1", "area_percent_of_strongest": 1, "kinetic_energy_and_motion": "Se 65%, Zn 35%"}, {"frequency_cm-1": 440, "symmetry": "E", "area_percent_of_strongest": 2, "kinetic_energy_and_motion": "Be 94%; stretches Be–Se"}, {"frequency_cm-1": 454, "symmetry": "B2", "area_percent_of_strongest": 12, "kinetic_energy_and_motion": "Be 90%; stretches Be–Se"}, {"frequency_cm-1": 483, "symmetry": "E", "area_percent_of_strongest": 28, "kinetic_energy_and_motion": "Be 96%; stretches Be–Se"}, {"frequency_cm-1": 512, "symmetry": "B1", "area_percent_of_strongest": 3, "kinetic_energy_and_motion": "Be 97%; stretches Be–Se"}], "optical_modes_by_where_symmetry_allows_them": {"Raman": "A1 + 3B1", "Raman and infrared": "3B2 + 6E", "neither Raman nor infrared": "2A2"}, "mean_electronic_permittivity": 5.99}, "ground_state": {"method": "r²SCAN", "program": "dft", "energy_above_hull_meV_per_atom": 10, "magnetic_order": "none"}, "notes_on_the_results": {"notes": ["The line at 122 cm⁻¹ is 80% as strong as the strongest, so the calculation's error could make them change places.", "In the vibration at 189 cm⁻¹, with the largest move of an atom taken as 0.1 Å, the first-order changes of length include +0.05 Å for Be–Se (2.25 Å long) and −0.06 Å for Zn–Se (2.45 Å long).", "Polar modes are given at their transverse frequencies, with only the Raman area that is scattered within about 15 cm⁻¹ of those. Their longitudinal and oblique waves scatter at other frequencies, up to 519 cm⁻¹, and are left out of the lines, the total and the shares.", "A separate calculation of its harmonic spectrum, by frozen waves, found no imaginary mode at its own wavevectors."]}, "run_times": {"this_property": ["r²SCAN DFPT Γ-point phonons, permittivity and Born charges with their ground state (8 atoms, 75 k-points, further k-points of its own for the field's response): 17 s on 16 vCPUs (AMD EPYC).", "r²SCAN DFPT Raman tensors and χ⁽²⁾ with their ground state (8 atoms, 3×3×3 k-mesh, 7×7×7 k-mesh for the density and further k-points of its own for the field's response): 37 s on 16 vCPUs (AMD EPYC).", "Together these used 14 vCPU-minutes."]}}